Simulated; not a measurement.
{"film": "amorphous In–Zn oxide (In:Zn = 1:1)", "defect": "two H in an oxygen vacancy", "method": "Plane-wave PAW DFT in VASP 6.6.1, with the potentials In_d, Ga_d_GW, Zn, O and H, at 450 eV, in a periodic amorphous cell of about 72 metal atoms, made self-consistent at the one k-point (¼, ¼, ¼). Each run begins with a rough one in PBEsol, which in a charged cell gives a BRMIX warning, as it starts from neutral atoms. Every run is a single point at a structure that r²SCAN relaxed in our DFT code, in a cell that a learned potential had quenched. A defect's structure is a minimum from a search about one site. It needn't be the lowest there, nor its charge the stable one. The cell has one defect for about 100 O, and a uniform background cancels any charge. Its O are matched to the perfect film's by the least movement, which also names any vacant site, and a distance from the defect is from the nearest of that site and its H. r²SCAN and LAK are meta-GGAs, and HSE06 is a screened hybrid. A quadrupole coupling, as NMR sees it, is C_Q = eQV_zz/h, where V_zz is the largest principal value in size of the electric field gradient at the nucleus, with the atoms at rest and no spin. η is that tensor's asymmetry, from 0 to 1, and near 1 the sign of C_Q means little. Q is 2.85783 for ²H, −25.58 for ¹⁷O, 772 for ¹¹⁵In, 107 for ⁷¹Ga and 122 for ⁶⁷Zn, in mb (Pyykkö, Mol. Phys. 116, 1328, 2018), the last good to 8%. The cores are frozen, so their polarisation is left out. The atoms described are any H, any hydroxyl's O, the nearest metal to any H on metal and, where electrons are trapped, the nearby metal or pair of metals whose spheres gain most s electrons in r²SCAN. Beside an H, those must also match the metals that hold the electrons in our DFT code. If that leaves no O or no metal, the most changed one is added, which is that within 4 Å whose 1s level the defect moves most, up or down. In, Ga and Zn count as bonded to O within 2.65, 2.35 and 2.5 Å, and to H within 2.45, 2.2 and 2.25, and H to O within 1.3.", "film's_making": "The film is modelled by 7 cubic, periodic and stoichiometric cells of 162 atoms, with no surface and no hydrogen of their own. A learned potential cooled each from a melt, at 10 K/ps from 1,900 to 700 K, at no pressure. 5 more of this film's cells were dropped for beginning to crystallise. r²SCAN relaxed the cells to zero pressure, though a cube keeps a shear stress of about 1 GPa, and aged them: it put a vacancy (neutral, and +2) or a proton at each O, or a hydride beside each metal atom, relaxed, undid that and relaxed again, and kept any form that was over 0.04 eV lower with no O–O or metal–metal bond. A wider search can still find lower ones. A sputtered or ALD film isn't made so, and its structure may differ.", "known_errors": "Against PySCF's r²SCAN with all electrons in 11 small molecules, the gradients at In, Ga and Zn were on average 10 to 12% too small with the usual potentials, and 2 to 4% with semicore ones, which free the next s and p shells. With either they were about 4% too small at O, and 3% too large at H. In four cells of amorphous InGaZnO₄, semicore potentials raised In's by 10%, Ga's by 9% and Zn's by 4%. No value here is corrected for that. In five defects' cells with the usual potentials, a cutoff of 600 eV or four k-points moved an element's in r²SCAN by under 1% on average. No larger cell was tried, and no second code has repeated a film.", "lab_check": "Against seven measured couplings of Zn, Ga and O in crystalline oxides and hydroxides, r²SCAN's median miss was 20%, which misses our bar of 15%, LAK's 20% and HSE06's 18%. r²SCAN's were 20 to 26% too small at three Ga, 43% at the one Zn, and up to 17% too large at three O. With semicore potentials, which we tried afterwards, its median miss was 18%. We found none at In or H, or in a film.", "series": "Quadrupole couplings: pairs of H in oxygen vacancies in amorphous In–Zn oxide (In:Zn = 1:1)", "cell": {"name": "cell 7, site 131", "atoms_with_no_defect": "In36 Zn36 O90", "side_Å": 12.81, "film's_density_g/cm³": 6.32}, "charge": "+2", "hydrogen_is": "one H on metal and a hydroxyl", "metals_about_the_vacant_site_in_the_perfect_film": "In3Zn", "atoms_within_4_Å_of_the_defect_or_described_below,_by_their_numbers_in_this_cell,_xyz_in_Å": "the vacant site: 0.21 0.00 -0.29; H 161: 0.00 0.00 0.00; H 162: -2.17 1.35 -2.43; O 145: -2.10 0.94 -1.52; O 125: -2.46 1.56 -4.00; Zn 40: -0.94 1.36 0.06; In 5: 1.16 -0.15 1.66; In 28: -1.01 -0.86 -2.05; O 109: 2.70 0.20 0.10; Zn 63: -3.40 -0.22 -4.09; In 29: -0.24 1.66 -4.32; In 35: -4.21 2.91 -3.43; O 100: 0.65 0.10 -3.02; In 24: 2.39 0.61 -1.92; Zn 48: -1.12 3.85 -1.55; O 126: 1.43 -2.22 1.09; O 121: -2.49 0.89 1.10; In 25: -0.38 -2.89 0.26; O 72: -0.18 3.46 -3.19; O 114: 0.21 -2.65 -1.81; O 151: -2.99 4.31 -2.28; O 157: -0.16 0.77 3.02; O 113: -2.23 -2.11 -0.63; O 139: -5.24 1.86 -1.81; O 75: -2.07 -1.58 -3.65; In 30: -4.14 1.85 0.02; O 153: -0.38 3.17 0.17; O 117: -1.44 -2.10 1.97; Zn 57: 3.04 -1.72 -0.04; O 134: 2.06 2.61 -1.60; O 86: 2.05 2.19 1.80; In 10: -3.17 -1.18 1.13; O 135: 2.95 -1.59 -2.00; Zn 68: -5.37 -0.22 -1.80; Zn 61: -3.00 1.45 -6.06; In 3: 1.77 3.42 0.21; O 142: -5.23 -0.59 -3.65; O 88: -0.35 -0.07 -5.57; O 81: -3.16 3.74 0.50; O 147: -4.70 2.10 -5.34; O 123: -4.79 -0.22 0.05", "nuclei": [{"nucleus": "²H of atom 161", "is": "an H on metal", "neighbours_(and_how_many_O_each_metal_has)": "Zn at 1.66 Å (3 O), In at 2.03 Å (5 O), In at 2.44 Å (5 O); nearest O at 2.71 and 2.76 Å", "C_Q_MHz": {"r²SCAN": 0.041, "LAK": 0.042, "HSE06": 0.042}, "η": {"r²SCAN": 0.88, "LAK": 0.89, "HSE06": 0.9}}, {"nucleus": "²H of atom 162", "is": "a hydroxyl's H", "neighbours_(and_how_many_O_each_metal_has)": "nearest O at 1.001 and 1.60 Å; its O has Zn at 2.01 Å (3 O), In at 2.17 Å (5 O)", "C_Q_MHz": {"r²SCAN": 0.189, "LAK": 0.185, "HSE06": 0.189}, "η": {"r²SCAN": 0.07, "LAK": 0.07, "HSE06": 0.07}}, {"nucleus": "¹⁷O of atom 145", "is": "a hydroxyl's O", "neighbours_(and_how_many_O_each_metal_has)": "Zn at 2.01 Å (3 O), In at 2.17 Å (5 O); H at 1.001 Å", "from_the_defect_Å": 1.0, "in_the_perfect_film": "Zn at 2.00 Å (4 O), Zn at 2.04 Å (4 O), In at 2.24 Å (6 O), In at 2.45 Å (6 O)", "moved_from_there_Å": 0.29, "in_the_perfect_film_in_r²SCAN": {"C_Q_MHz": 5.25, "η": 0.24}, "C_Q_MHz": {"r²SCAN": -4.04, "LAK": -4.24, "HSE06": -4.11}, "η": {"r²SCAN": 0.84, "LAK": 0.73, "HSE06": 0.9}}, {"nucleus": "⁶⁷Zn of atom 40", "is": "the nearest metal to an H on metal", "neighbours": "O at 1.90, 1.92 and 2.01 Å; H at 1.66 Å; nearest metal Zn at 2.98 Å", "from_the_defect_Å": 1.66, "in_the_perfect_film": "O at 1.93, 1.93, 1.95 and 2.00 Å; nearest metal Zn at 2.86 Å", "moved_from_there_Å": 0.25, "in_the_perfect_film_in_r²SCAN": {"C_Q_MHz": 16.9, "η": 0.45}, "C_Q_MHz": {"r²SCAN": 16.8, "LAK": 17.4, "HSE06": 17.6}, "η": {"r²SCAN": 0.97, "LAK": 0.93, "HSE06": 0.95}}], "other_atoms_within_4_Å": {"columns": "the atom (and its neighbours), its distance from the defect in Å, C_Q in MHz in the perfect film in r²SCAN, the same here in r²SCAN, LAK and HSE06, and η here in r²SCAN", "rows": ["O 125 (In2Zn2) 1.60 -2.82 1.88 1.78 2.00 0.88", "In 5 (5 O and 1 H, was 6 O) 2.03 253 230 227 241 0.38", "In 28 (5 O and 1 H, was 6 O) 2.31 -175 69 68 73 0.52", "O 109 (In3Zn) 2.54 2.24 -1.68 1.54 -1.85 0.96", "Zn 63 (4 O) 2.59 18.5 17.0 17.3 17.1 0.88", "In 29 (6 O) 2.72 -151 -171 -170 -180 0.63", "In 35 (5 O) 2.76 229 209 207 223 0.39", "O 100 (In4) 2.76 1.52 -2.14 -1.99 -2.25 0.74", "In 24 (5 O, was 6 O) 2.80 281 155 154 162 0.24", "Zn 48 (4 O) 2.85 11.4 11.1 11.4 11.3 0.86", "O 126 (In2Zn2) 2.86 1.70 1.68 1.49 1.83 0.85", "O 121 (In3Zn) 2.87 -1.61 -0.88 -0.83 -0.98 0.81", "In 25 (5 O) 2.93 -77 -77 -75 -83 0.89", "O 72 (In2Zn2) 3.00 1.35 1.46 1.38 1.52 0.05", "O 114 (In2Zn2) 3.06 3.05 3.31 3.12 3.50 0.89", "O 151 (In2Zn2) 3.07 -3.46 -3.66 -3.46 -3.92 0.44", "O 157 (In3Zn) 3.12 -2.83 -3.16 -2.94 -3.38 0.26", "O 113 (In4) 3.13 -3.13 -3.35 -3.20 -3.47 0.56", "O 139 (In3Zn) 3.17 2.71 1.95 1.87 2.14 0.95", "O 75 (In2Zn2) 3.18 4.79 4.61 4.30 4.84 0.22", "In 30 (5 O, was 6 O) 3.18 152 173 172 183 0.83", "O 153 (InZn3) 3.20 -1.96 -1.33 -1.36 -1.31 0.21", "O 117 (In3) 3.22 4.61 4.32 3.97 4.62 0.37", "Zn 57 (4 O) 3.33 -16.1 -17.0 -17.3 -17.8 0.99", "O 134 (In3) 3.46 5.79 5.63 5.21 5.93 0.48", "O 86 (In3Zn) 3.50 2.83 3.11 2.80 3.30 0.76", "In 10 (6 O) 3.56 228 235 233 250 0.37", "O 135 (In2Zn2) 3.61 1.62 1.78 1.66 1.87 0.77", "Zn 68 (4 O) 3.62 36.0 38.4 39.1 38.7 0.62", "Zn 61 (4 O) 3.72 -15.5 -26.0 -26.5 -27.0 0.63", "In 3 (4 O) 3.79 289 313 310 333 0.26", "O 142 (InZn2) 3.82 3.49 3.34 3.05 3.52 0.52", "O 88 (In4) 3.90 -1.60 1.68 1.57 1.80 0.90", "O 81 (InZn3) 3.91 -2.66 -2.79 -2.70 -2.90 0.59", "O 147 (InZn3) 3.92 -2.99 -2.85 -2.70 -3.03 0.45", "O 123 (In3Zn) 3.93 3.12 2.65 2.36 2.84 0.43"]}, "run_times": ["r²SCAN ground state, with core levels and field gradients, in VASP, 2 runs (162 to 163 atoms): 637 to 746 s each on 16 vCPUs (AMD EPYC).", "LAK ground state, with core levels and field gradients, in VASP (163 atoms): 589 s on 16 vCPUs (AMD EPYC).", "HSE06 ground state, with core levels and field gradients, in VASP (163 atoms): 2,543 s on 16 vCPUs (AMD EPYC)."]}